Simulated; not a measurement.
{"formula": "NiV2O6·4H2O", "space_group": "C2/c", "property": "phonon spectrum", "method": {"name": "harmonic phonons by finite displacements in r²SCAN+U", "program": "Our DFT code for the forces and phonopy 4.13 for the dynamical matrices, with our own scripts for the force constants, their interpolation and the sums", "known_error": "In our tests of r²SCAN, 11 of 136 crystals with a measured structure had an imaginary mode, and in 7 crystals whose lowest mode was at 20i to 73i cm⁻¹, VASP's lay within 9 cm⁻¹ of it. Those tests had phonopy's usual interpolation, and not this one, which hasn't been tested against measurement. It's least sure for the softest sound waves, which it can make too stiff or too soft, above all in layers, chains or molecules."}, "notes": ["The force constants are from frozen waves at 6 distinct wavevectors, on a superlattice that is at least 13 Å across.", "The LO–TO splitting is from Born charges and ε∞ found by perturbation theory in our DFT code with PBEsol+U, on the crystal as relaxed in PBEsol+U, with a U of 6.2 eV on Ni and 2.4 eV on V, so the longitudinal modes and the highest frequency are less sure than the rest.", "The optical frequencies at Γ are without the shift of the longitudinal modes.", "The zone's boundary is listed only where a wave doubles the cell.", "A negative frequency is an imaginary one.", "Wavevectors q are in the reciprocal axes of the conventional cell.", "The remaining notes are on the crystal's structure and ground state.", "In our tests on oxides of divalent Mn or Ni, the gap in r²SCAN with a U was mostly too narrow, by up to 1.8 eV.", "r²SCAN+U can choose the wrong magnetic order, or give one to a crystal that really has none."], "caution": "Some of these results are doubtful; see the notes after them.", "values": {"has_imaginary_modes": true, "most_imaginary_frequency_cm-1": -38, "most_imaginary_at": "q = (1, 0, 0)", "highest_frequency_cm-1": 3657, "optical_frequencies_at_gamma_cm-1": [57, 72, 78, 93, 94, 96, 113, 117, 120, 137, 140, 154, 155, 160, 160, 168, 171, 174, 181, 186, 191, 193, 206, 207, 221, 224, 228, 235, 239, 243, 243, 246, 250, 252, 265, 267, 279, 281, 283, 288, 291, 303, 306, 307, 308, 312, 347, 355, 367, 374, 376, 384, 398, 405, 415, 424, 440, 443, 444, 450, 453, 454, 467, 475, 479, 490, 504, 508, 518, 529, 537, 542, 582, 606, 681, 683, 706, 719, 721, 730, 743, 763, 776, 830, 865, 873, 877, 891, 895, 897, 901, 909, 921, 929, 967, 984, 984, 986, 1005, 1593, 1606, 1607, 1614, 1688, 1692, 1694, 1713, 3349, 3356, 3360, 3365, 3436, 3440, 3441, 3441, 3517, 3526, 3530, 3540, 3628, 3629, 3630, 3632], "highest_longitudinal_frequency_at_gamma_cm-1": 3657, "frequencies_at_zone_boundary_cm-1": {"q = (1, 0, 0)": [-38, -29, 67, 74, 83, 91, 99, 101, 104, 106, 112, 121, 127, 128, 142, 155, 157, 166, 168, 170, 173, 179, 181, 188, 194, 200, 220, 225, 231, 233, 238, 239, 242, 246, 250, 255, 256, 257, 267, 279, 283, 283, 285, 295, 296, 310, 312, 313, 319, 342, 347, 365, 369, 378, 397, 406, 409, 411, 419, 430, 436, 443, 453, 455, 458, 468, 470, 479, 500, 507, 509, 524, 528, 544, 546, 602, 604, 681, 681, 718, 721, 724, 732, 738, 765, 774, 844, 860, 871, 878, 892, 894, 903, 909, 919, 958, 960, 963, 965, 966, 999, 1006, 1597, 1604, 1605, 1613, 1690, 1691, 1696, 1712, 3351, 3354, 3356, 3371, 3436, 3436, 3441, 3448, 3515, 3531, 3534, 3539, 3625, 3629, 3631, 3642], "q = (1/2, 1/2, 0)": [36, 41, 60, 69, 84, 91, 94, 96, 103, 107, 108, 119, 131, 142, 143, 150, 154, 155, 162, 166, 175, 185, 185, 189, 197, 204, 214, 217, 224, 228, 228, 240, 243, 250, 253, 253, 261, 268, 269, 278, 281, 285, 289, 291, 301, 307, 309, 313, 318, 345, 351, 359, 378, 379, 388, 394, 408, 418, 420, 427, 443, 445, 453, 456, 460, 466, 470, 487, 492, 504, 506, 525, 526, 542, 543, 595, 611, 680, 680, 705, 721, 727, 728, 743, 770, 773, 849, 861, 877, 881, 888, 892, 906, 910, 916, 940, 955, 962, 977, 986, 998, 1004, 1597, 1599, 1612, 1612, 1689, 1691, 1697, 1712, 3350, 3354, 3358, 3367, 3437, 3440, 3443, 3464, 3516, 3527, 3531, 3540, 3627, 3628, 3631, 3642], "q = (1, 0, 1/2)": [42, 42, 84, 84, 88, 88, 101, 101, 112, 112, 126, 126, 132, 132, 143, 143, 152, 152, 159, 159, 169, 169, 180, 180, 195, 195, 221, 221, 227, 227, 236, 236, 247, 247, 252, 252, 268, 268, 275, 275, 281, 281, 296, 296, 302, 302, 330, 330, 331, 331, 368, 368, 381, 381, 389, 389, 405, 405, 421, 421, 428, 428, 449, 449, 465, 465, 479, 479, 506, 506, 515, 515, 552, 552, 605, 605, 637, 637, 665, 665, 745, 745, 756, 756, 765, 765, 859, 859, 870, 870, 884, 884, 905, 905, 930, 930, 941, 941, 977, 977, 1001, 1001, 1601, 1601, 1610, 1610, 1693, 1693, 1706, 1706, 3357, 3357, 3371, 3371, 3436, 3436, 3444, 3444, 3523, 3523, 3536, 3536, 3627, 3627, 3631, 3631], "q = (0, 0, 1/2)": [50, 50, 63, 63, 80, 80, 97, 97, 114, 114, 123, 123, 136, 136, 142, 142, 150, 150, 168, 168, 174, 174, 177, 177, 211, 211, 216, 216, 222, 222, 229, 229, 248, 248, 260, 260, 269, 269, 276, 276, 278, 278, 287, 287, 303, 303, 330, 330, 335, 335, 366, 366, 380, 380, 390, 390, 416, 416, 423, 423, 432, 432, 448, 448, 460, 460, 484, 484, 504, 504, 514, 514, 542, 542, 613, 613, 633, 633, 680, 680, 731, 731, 746, 746, 775, 775, 861, 861, 880, 880, 891, 891, 900, 900, 930, 930, 944, 944, 965, 965, 1003, 1003, 1600, 1600, 1610, 1610, 1691, 1691, 1707, 1707, 3358, 3358, 3372, 3372, 3437, 3437, 3441, 3441, 3525, 3525, 3534, 3534, 3627, 3627, 3634, 3634], "q = (1/2, 1/2, 1/2)": [55, 65, 70, 77, 78, 96, 102, 104, 109, 112, 113, 120, 134, 136, 140, 150, 150, 154, 160, 165, 167, 169, 181, 186, 195, 197, 206, 219, 225, 231, 237, 241, 243, 254, 254, 262, 264, 265, 269, 273, 281, 283, 288, 301, 301, 312, 326, 328, 331, 335, 363, 364, 376, 386, 391, 399, 404, 411, 413, 420, 430, 436, 449, 455, 459, 460, 478, 488, 503, 506, 513, 515, 546, 550, 608, 613, 631, 641, 663, 670, 729, 738, 750, 764, 767, 767, 854, 854, 870, 882, 891, 896, 906, 908, 919, 939, 942, 944, 972, 974, 1000, 1001, 1599, 1601, 1610, 1611, 1692, 1693, 1706, 1707, 3358, 3361, 3364, 3370, 3438, 3438, 3445, 3447, 3522, 3525, 3534, 3536, 3626, 3630, 3630, 3635]}, "dispersion_cm-1": {"(ζ, 0, 0)": {"ζ = 0": [0, 0, 0, 57, 72, 78, 93, 94, 96, 113, 117, 120, 137, 141, 154, 155, 160, "…", 3540, 3628, 3629, 3632, 3651], "ζ = 1/2*": [-16, 16, 53, 67, 75, 80, 86, 99, 104, 106, 116, 117, 130, 143, 150, "…", 3540, 3627, 3628, 3631, 3646], "ζ = 1": [-38, -29, 67, 74, 83, 91, 99, 101, 104, 106, 112, 121, 127, 128, 142, "…", 3539, 3625, 3629, 3631, 3642]}, "(0, ζ, 0)": {"ζ = 0": [0, 0, 0, 57, 72, 79, 93, 94, 96, 113, 117, 120, 137, 140, 154, 155, 160, "…", 3543, 3628, 3629, 3630, 3648], "ζ = 1/2*": [-10, 47, 57, 73, 83, 84, 95, 97, 101, 108, 121, 123, 133, 137, 141, "…", 3541, 3626, 3630, 3630, 3642], "ζ = 1": [-38, -29, 67, 74, 83, 91, 99, 101, 104, 106, 112, 121, 127, 128, 142, "…", 3539, 3625, 3629, 3631, 3642]}, "(0, 0, ζ)": {"ζ = 0": [0, 0, 0, 57, 72, 78, 93, 94, 96, 113, 117, 120, 137, 141, 154, 155, 160, "…", 3540, 3628, 3629, 3632, 3646], "ζ = 1/4*": [26, 30, 60, 62, 71, 74, 87, 100, 114, 114, 123, 132, 133, 134, 145, 151, "…", 3539, 3627, 3628, 3632, 3641], "ζ = 1/2": [50, 50, 63, 63, 80, 80, 97, 97, 114, 114, 123, 123, 136, 136, 142, 142, 150, 150, 168, 168, 174, 174, 177, 177, 211, 211, 216, 216, 222, 222, "…", 3441, 3441, 3525, 3525, 3534, 3534, 3627, 3627, 3634, 3634]}}, "density_of_states": {"bin_width_cm-1": 200, "percent_of_modes": [20, 24, 16, 8, 12, 1, 0, 1, 5, 0, 0, 0, 0, 0, 0, 0, 3, 6, 3], "percent_imaginary": 0.1}, "mean_frequency_cm-1": null, "zero_point_energy_meV_per_atom": null, "vibrational_entropy_J_per_K_mol_atoms": null, "isochoric_heat_capacity_J_per_K_mol_atoms": null}, "structure": {"cell": {"a": 13.422, "b": 9.599, "c": 6.849, "beta": 112.04}, "sites": [["Ni", "4c", 0.25, 0.25, 0], ["V", "8f", 0.1046, 0.0315, 0.1941], ["O", "8f", 0.059, 0.0477, 0.4257], ["O", "8f", 0.1153, 0.3337, 0.7884], ["O", "8f", 0.1269, 0.3954, 0.4157], ["O", "8f", 0.1563, 0.1833, 0.1704], ["O", "8f", 0.2083, 0.0714, 0.8234], ["H", "8f", 0.1018, 0.4296, 0.8197], ["H", "8f", 0.1131, 0.3376, 0.6433], ["H", "8f", 0.1345, 0.326, 0.3177], ["H", "8f", 0.199, 0.43, 0.4939]], "relaxed_in": "r²SCAN+U (U = 2.4 eV on Ni and 1 eV on V)", "starting_structure": "a calculated one from the Materials Project"}, "ground_state": {"method": "r²SCAN+U", "program": "our DFT code", "energy_above_hull_meV_per_atom": 15, "magnetic_order": "antiferromagnetic", "kind_of_order_is_decided_in_this_method": false}, "notes_on_the_results": {"notes": ["For the interpolation, each force constant, apart from the dipoles' part, which is summed by Ewald's method, is shared among its pair's periodic images, with weights that fall as the seventh power of their distance, and the shares are then adjusted to meet Born and Huang's conditions of rotational invariance and zero stress. That leaves the modes at the superlattice's own wavevectors as they were calculated.", "There are imaginary modes at 1 of the 6 wavevectors that were calculated. The lowest calculated mode is 38i cm⁻¹ at the zone-boundary point q = (1, 0, 0). It has 69% of its kinetic energy on O and 22% on V. H moves furthest. So the crystal would distort at 0 K, unless zero-point motion prevents it. Heat can make such a structure stable, which harmonic phonons can't show.", "The sums over the modes don't count as values, since they need every mode to be real. With every imaginary mode, which is 0.1% of all, taken as a real one of the same size, the sums over the zone give a mean frequency of 895 cm⁻¹, a zero-point energy of 166.4 meV per atom, and at 298 K an entropy of 14.6 and a heat capacity of 14.2 J/(K·mol of atoms). The lowest gap in the spectrum runs from 779 to 830 cm⁻¹.", "The forces are those of its calculated antiferromagnetic order at 0 K.", "The dispersion's lines are in the reciprocal axes of the conventional cell, and run from Γ up to the wave that doubles the primitive cell. A point with * is interpolated, which is least sure for the lowest branches, and can make a real mode imaginary, or an imaginary one real. At ζ = 0 the longitudinal modes have their shift for that direction. Only the lowest and the highest modes are listed, and … stands for the rest.", "The remaining notes are on the crystal's structure and ground state.", "The magnetic order is undecided, since the lowest states are too close to rank with confidence.", "The gap depends on the order: in r²SCAN+U and on the same k-points, another state, with a net moment of 2.0 μB per formula unit, has a gap that is 0.10 eV narrower."]}, "run_times": {"this_property": ["Our DFT code, r²SCAN+U single point, 295 runs (spin-polarised): from 23 s (42 atoms, 48 k-points) to 2.6 min (84 atoms, 24 k-points) on 16 vCPUs, summing to 5.3 h.", "Our DFT code, PBEsol+U single point (42 atoms, 24 k-points, spin-polarised): 10 s on 16 vCPUs (AMD EPYC).", "Our DFT code, PBEsol+U relaxation, 2 runs (42 atoms, spin-polarised): 23 s (24 k-points, 9 steps) and 39 s (120 k-points, 2 steps) on 16 vCPUs (AMD EPYC).", "Our DFT code, PBEsol+U single point with band energies, 3 runs (42 atoms, 120 k-points, spin-polarised): from 43 s (bands at 34 k-points) to 65 s (bands at 121 k-points) on 16 vCPUs (AMD EPYC), summing to 2.6 min.", "Our DFT code, PBEsol+U DFPT permittivity and Born charges with their ground state (42 atoms, 36 k-points, further k-points of its own for the field's response, spin-polarised): 2.0 min on 16 vCPUs (AMD EPYC).", "phonopy, phonon spectrum and thermal properties from given force constants (42 atoms): 19 s on 4 vCPUs (AMD EPYC).", "phonopy, phonon spectrum and thermal properties from given force constants (42 atoms): 3.5 min on 1 vCPU (Intel Xeon).", "phonopy, phonon density of states from given force constants (42 atoms): 51 s on 1 vCPU (Intel Xeon).", "phonopy, phonon dispersion from given force constants (42 atoms): 3 s on 1 vCPU (Intel Xeon).", "Together these used 86 vCPU-hours."]}}